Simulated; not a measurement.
{"formula": "C6H4Cu2N2S2", "space_group": "Ama2", "property": "second-order optical susceptibility", "method": {"name": "r²SCAN perturbation theory to third order, for the electrons at low frequency with the ions held, on the structure from r²SCAN+rVV10", "program": "The DFT code, with our own scripts for the figures over directions", "known_error": "In our tests on 17 crystals with gaps over 1.5 eV in r²SCAN, a main entry was typically 15% from the one measured with infrared light and at worst 3 times it, in NaNO₂, and small entries were far rougher."}, "notes": ["The response has local fields but no excitons, and keeps r²SCAN's own gap, which is about 1.6 eV on its k-mesh, though a mesh can miss the band edges.", "d is half of χ⁽²⁾, in Voigt's notation with x, y and z along a, b and c. Symmetry, and Kleinman's at low frequency, gives the entries that aren't listed, and all change sign in the inverted crystal.", "A powder's d is Kurtz and Perry's root mean square over orientations, which ignores phase matching. The largest d is a size, without its sign.", "The remaining notes are on the crystal's structure and ground state.", "r²SCAN+rVV10 puts Cu's and Ag's filled d levels too high, so such a compound's gap is typically 0.6 to 1.1 eV too narrow, and can close."], "structure": {"cell": {"a": 7.119, "b": 8.472, "c": 12.84}, "sites": [["Cu", "4a", 0, 0, 0], ["Cu", "4b", 0.25, 0.1374, 0.4354], ["C", "4a", 0, 0, 0.237], ["C", "4b", 0.25, 0.1219, 0.7639], ["C", "4b", 0.25, 0.1662, 0.6605], ["C", "4b", 0.25, 0.353, 0.207], ["C", "4b", 0.25, 0.4077, 0.1056], ["C", "4b", 0.25, 0.4616, 0.2884], ["N", "4a", 0, 0, 0.1456], ["N", "4b", 0.25, 0.0621, 0.5814], ["H", "4b", 0.25, 0.2115, 0.8241], ["H", "4b", 0.25, 0.2274, 0.222], ["H", "4b", 0.25, 0.2896, 0.6391], ["H", "4b", 0.25, 0.3257, 0.0405], ["S", "4a", 0, 0, 0.3645], ["S", "4b", 0.25, 0.4006, 0.4202]], "relaxed_in": "r²SCAN+rVV10", "starting_structure": "a measured one from the Crystallography Open Database"}, "values": {"powder_d_pm_per_V": 9.42, "largest_d_with_pump_and_harmonic_polarised_alike_pm_per_V": 16.2, "light_polarised_for_that_d": "at θ = 51° from z and φ = 0° from x", "d_pm_per_V": {"d31": 12.9, "d33": 6.09, "d32": 1.05}, "refractive_indices_for_light_polarised": {"along a": 1.887, "along b": 1.932, "along c": 2.44}, "miller_ratio_pm_per_V": 0.236}, "ground_state": {"method": "r²SCAN+rVV10", "program": "dft", "energy_above_hull_meV_per_atom": 237, "magnetic_order": "none"}, "notes_on_the_results": {"notes": ["Miller's ratio is the powder's d over the cube of the mean linear susceptibility. The run bounds its own numerical error at 0.04 pm/V in an entry of d.", "The CN groups and groups that contain hydrogen are held in one orientation here. In a real crystal such groups often turn or are disordered, which can average their share of the effect away. Copper's filled 3d levels lie too high in r²SCAN, which often makes the gap far too narrow, so the electrons' response may be several times too large."]}, "run_times": {"this_property": ["r²SCAN DFPT Raman tensors and χ⁽²⁾ with their ground state (32 atoms, 36 k-points, further k-points of its own for the field's response): 3.2 min on 16 vCPUs (AMD EPYC)."]}}